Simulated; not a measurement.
{"formula": "HoNiSn", "space_group": "Pnma", "property": "orbital make-up of the electronic states", "method": {"name": "r²SCAN, with Löwdin's projections of the states", "program": "our DFT code", "known_error": "In our tests on 61 crystals, our DFT code and VASP agreed within 0.05 eV on a centre and 1 point on a share nine times in ten, but another choice of orbitals often changes a share by 10 to 60% of itself, and typically moves a centre by 0.1 eV, or by 0.3 for an early metal's d and 0.7 for a metal's p."}, "notes": ["Our DFT code projects the states on free atoms' orbitals, made orthogonal by Löwdin's method, and our own script averages over energy, so counts and shares are approximate.", "A shell's centre is the mean energy of the middle 80% of its filled states, over all its element's atoms, and its marks are the means around their 10% and 90% points. Its count includes its share of the bonds, so a formally empty shell has one too.", "Energies are from the Fermi level, and states are counted down to −12 eV, or −17 for Ho 5d, Sn 5s and Sn 5p. A shell may have gaps between its marks, so its centre is a mean and needn't be a level. Weight in a distant band can pull a mark far out, and the centre too.", "Densities of states are of both spins, and are converged to about 5%, except beside narrow peaks and in dips. Those at the Fermi level are averaged over about 0.1 eV, so beside a steep edge they take in its tail.", "The rest of the states lies in shells that aren't named, such as most elements' outer s, or in no orbital, as between the atoms. Most metals' empty p shells aren't projected on, so their neighbours' counts and shares take in part of that weight.", "The d shell of Ho is wide enough to take in part of the neighbours' states, so its weight in the filled states and at the Fermi level can be too high.", "These states are calculated without spin–orbit coupling, which would split Sn 5p.", "The remaining notes are on the crystal's structure and ground state.", "Ho is calculated as trivalent, with its 4f electrons held in the core, so their moment and levels are left out. Its PAW file is pslibrary's, regenerated with an added f projector that was set by agreement with VASP.", "The ground state's values with spin–orbit coupling are our DFT code's without it, plus the changes that VASP finds in r²SCAN, since our DFT code can't add it with our PAW files that hold 4f electrons in the core."], "values": {"filled_shells": {"Ho 5d": {"electrons_per_atom": 2.2, "centre_eV": -2.41, "lower_mark_eV": -6.7, "upper_mark_eV": -0.4}, "Ni 3d": {"electrons_per_atom": 8.9, "centre_eV": -1.72, "lower_mark_eV": -2.7, "upper_mark_eV": -0.9}, "Sn 5s": {"electrons_per_atom": 1.3, "centre_eV": -7.92, "lower_mark_eV": -9.2, "upper_mark_eV": -4.7}, "Sn 5p": {"electrons_per_atom": 3.1, "centre_eV": -2.76, "lower_mark_eV": -4.8, "upper_mark_eV": -0.6}}, "states_at_the_fermi_level_per_eV_per_atom": 0.52, "mean_states_per_eV_per_atom_in_ranges_from_the_fermi_level": {"−1.5 to 0 eV": 1.03, "−0.3 to 0 eV": 0.6, "0 to 0.3 eV": 0.41, "0 to 1.5 eV": 0.49}, "shares_at_the_fermi_level_percent": {"Ho 5d": 35, "Ni 3d": 32, "Sn 5p": 24, "Sn 5s": 1, "the rest": 7}, "states_at_the_fermi_level_per_eV_per_atom_of_its_element": {"Ho 5d": 0.55, "Ni 3d": 0.5, "Sn 5s": 0.021, "Sn 5p": 0.38}}, "structure": {"cell": {"a": 7.07, "b": 4.437, "c": 7.599}, "sites": [["Ho", "4c", 0.0138, 0.25, 0.203], ["Ni", "4c", 0.2999, 0.25, 0.9158], ["Sn", "4c", 0.1904, 0.25, 0.5872]], "relaxed_in": "r²SCAN", "starting_structure": "a calculated one from the Materials Project"}, "ground_state": {"method": "r²SCAN", "program": "our DFT code", "energy_above_hull_meV_per_atom": 0, "magnetic_order_without_4f_moments": "none"}, "notes_on_the_results": {"notes": ["Within 1.5 eV of the Fermi level the density of states, per eV and atom and averaged over about 0.1 eV, is highest (3.19) at the lower end of that range. Within 1.5 eV of the Fermi level it is lowest (0.31) at +0.40 eV."]}, "run_times": {"this_property": ["Our DFT code, r²SCAN single point with density of states (12 atoms, 200 k-points, 1,350-point k-mesh for the density of states): 37 s on 16 vCPUs (AMD EPYC)."]}}